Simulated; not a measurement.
{"formula": "Pd5Au4In", "space_group": "P4/mmm", "property": "relaxed structure and formation energy", "method": {"name": "r²SCAN", "program": "dft", "known_error": "On alloys and other crystals with few anions or none in our tests, it missed measured formation enthalpies by 0.05 eV per atom and volumes by 1.5% on average. Its competing phases and elements may have used any of our builds. Put on one zero, their energies agreed within 0.13 meV per atom in nine of ten, but about one magnetic run in fifty ended in another state."}, "notes": ["A learned potential took the relaxation's first steps, and DFT finished it. No distortion of lower symmetry was looked for, except any that an order of spins or orbitals brings, so the crystal may be unstable against one.", "The values with spin–orbit coupling rest on a further run, with no atom moved. All the others leave it out.", "The hull is built from a list of measured and predicted phases of these elements, in the same method. Most of those were relaxed by a learned potential and then loosely by DFT, which in a few left the potential's cell as it was.", "In our tests the cohesive energies of 22 transition metals missed by 0.4 eV per atom on average, and a compound carries its elements' errors in proportion.", "The states at the Fermi level are averaged over about 0.1 eV.", "A label such as Pd1 counts that element's sites, in the structure's order.", "The formation energy is relative to fcc Pd (ferromagnetic in r²SCAN, unlike the real metal; the moments lower that metal by about 10 meV per Pd atom), fcc Au and tetragonal In.", "Our list of phases has no other structure of this formula, so none was compared."], "structure": {"cell": {"a": 3.287, "c": 15.238}, "sites": [["Pd", "1a", 0, 0, 0], ["Pd", "2g", 0, 0, 0.1997], ["Pd", "2g", 0, 0, 0.402], ["Au", "2h", 0.5, 0.5, 0.0993], ["Au", "2h", 0.5, 0.5, 0.2976], ["In", "1d", 0.5, 0.5, 0.5]], "relaxed_in": "r²SCAN", "before_relaxation": {"source": "a calculated one from the Alexandria database", "space_group": "P4/mmm", "cell": {"a": 3.323, "c": 15.35}, "sites": [["Pd", "1a", 0, 0, 0], ["Pd", "2g", 0, 0, 0.1995], ["Pd", "2g", 0, 0, 0.402], ["Au", "2h", 0.5, 0.5, 0.0993], ["Au", "2h", 0.5, 0.5, 0.2976], ["In", "1d", 0.5, 0.5, 0.5]]}}, "values": {"formation_energy_eV_per_atom": -0.236, "energy_above_hull_meV_per_atom": 36, "cohesive_energy_eV_per_atom": 3.9, "band_gap_eV": 0.0, "states_at_fermi_level_per_eV_per_atom": 0.29, "unenhanced_sommerfeld_coefficient_mJ_per_K2_per_mol_of_atoms": 0.68, "density_g_per_cm3": 14.47, "volume_Å3_per_atom": 16.46, "magnetic_order": "none", "formation_energy_with_spin_orbit_eV_per_atom": -0.238, "band_gap_with_spin_orbit_eV": 0.0, "states_at_fermi_level_with_spin_orbit_per_eV_per_atom": 0.3, "dimensions_of_bonding": 3, "is_polar": false, "nearest_neighbours_Å": {"Pd–Au": 2.76, "Pd–In": 2.76}, "neighbours": {"Pd1": "8 Au at 2.77 Å and 2 Pd at 3.04 Å", "Pd2": "8 Au (4 at 2.76 and 4 at 2.78 Å) and 2 Pd at 3.04 and 3.08 Å", "Pd3": "4 In at 2.76 Å, 4 Au at 2.82 Å and 6 Pd (1 at 2.99, 1 at 3.08 and 4 at 3.29 Å)", "Au1": "8 Pd (4 at 2.77 and 4 at 2.78 Å) and 2 Au at 3.02 and 3.03 Å", "Au2": "8 Pd (4 at 2.76 and 4 at 2.82 Å), 5 Au (1 at 3.02 and 4 at 3.29 Å) and 1 In at 3.08 Å", "In": "8 Pd at 2.76 Å and 2 Au at 3.08 Å"}, "shortest_distances_of_other_pairs_Å": {"In–In": 3.29}, "lowest_mixture_of_other_formulas": [{"formula": "Pd4Au3In", "space_group": "I4/mmm", "share_of_atoms": 0.8, "formation_energy_eV_per_atom": -0.313, "structure_is_from": "Alexandria"}, {"formula": "PdAu", "space_group": "I4_1/amd", "share_of_atoms": 0.2, "formation_energy_eV_per_atom": -0.111, "structure_is_from": "our own calculations"}], "energy_above_that_mixture_meV_per_atom": 36}, "notes_on_the_results": {"notes": ["The relaxed crystal is itself among the listed phases, one from Alexandria.", "No lower state came from starting with parallel spins."]}, "run_times": {"relaxation_and_ground_state": ["The learned potential PET-MAD, first guess at the structure, which DFT may not use (10 atoms): 11 s on 4 vCPUs (AMD EPYC).", "r²SCAN single point, 5 runs (10 atoms): from 9 s (256 k-points, light settings) to 17 s (256 k-points, spin-polarised, light settings) on 4 vCPUs, summing to 68 s.", "r²SCAN relaxation, 2 runs (10 atoms): 12 s (256 k-points, 6 steps) and 13 s (512 k-points, 4 steps) on 16 vCPUs (AMD EPYC).", "r²SCAN single point with band energies (10 atoms, 288 k-points, bands at 141 k-points): 14 s on 16 vCPUs (AMD EPYC).", "r²SCAN single point with density of states (10 atoms, 162 k-points, 1,296-point k-mesh for the density of states): 18 s on 4 vCPUs (AMD EPYC).", "r²SCAN+SOC single point with density of states (10 atoms, 162 k-points, 1,296-point k-mesh for the density of states): 39 s on 16 vCPUs (AMD EPYC).", "Together these used 27 vCPU-minutes."]}}